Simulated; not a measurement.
{"material": "amorphous Y₂O₃", "defect": "interstitial Ag", "method": "These results are calculated by density functional theory, in the hybrid HSE06 unless a key names another functional. The film is modelled by 6 periodic cells, with no surface, which were chosen from 12 for a low energy and a wide gap. First the learned potential PET-MAD-S 1.6 quenched them from the melt at about 600 K/ps, with springs to keep hot anions from pairing. r²SCAN then aged each by keeping whichever of over 100 local disturbances lowered it, and r²SCAN+rVV10 relaxed it to zero stress. Plain r²SCAN then relaxed its atoms once more. Each site is a random hollow of a cell. The film only relaxes about the defect, and isn't melted or annealed with it, so an impurity that was there during growth may be bonded otherwise. The search can move the defect by a bond or more, and to another place at each charge. Our plane-wave PAW DFT code relaxed each charge at fixed volume and spin, first in r²SCAN (500 eV) from distorted starts and from the neighbouring charges' structures, and then in HSE06 (450 eV) from the best of those, at the k-point (¼, ¼, ¼), with Γ too for the band edges. Spin–orbit coupling and zero-point motion are left out. Charged cells have Kumagai and Oba's correction, and vertical levels that of Gake et al., both in our own code, with the film's dielectric constants from perturbation theory in r²SCAN, at Γ in one to three of its cells.", "known_error": "In our tests, mostly on vacancies, H and main-group guests in oxides and nitrides, a site's thermodynamic level in HSE06 moved by 0.05 eV in VASP at the same structures (root mean square), by 0.2 in a cell four times as large, and by 0.2 with 60% more starts, which moved a mean of six sites by 0.1. Most hardly moved, and a few by 1 eV or more. Those starts moved HSE06's vertical levels by 0.4 eV, and formation energies in both HSE06 and r²SCAN by 0.2, apart from two sites in Si₃N₄. Where we compared them, HSE06's gaps of such cells lay from about 1.5 eV under measured ones (SiO₂ and AlN) to about 1 over (Nb₂O₅), so whether a level near an edge is in a real film's gap isn't settled.", "check_against_measurements": "In HSE06, eleven vertical levels in amorphous oxides were 0.9 eV from measured absorption, photoemission and detrapping energies (root mean square), which misses our bar of 0.6, though an absorption also has the attraction that these leave out. The error in a change was 1.2 eV, against 2.1 for predicting none. HSE06's thermodynamic levels in two silicate glasses failed against redox potentials in melts: under 80% of pairs were in order, and changes were worse than predicting none. A melt compensates each charge and these cells don't, and the errors follow the defect's charge, by about 1 eV for each unit.", "definitions": "A level is the Fermi level at which two relaxed charges are equal in energy, whatever barrier lies between them. A vertical level keeps the atoms of its first charge, and has no attraction between electron and hole. Each method's edges are its own highest filled and lowest empty levels of the same cell with nothing added. They can be tail states, and they and the film's own traps can lie on the miscoordinated atoms that a fast quench leaves. U is the level at which a charge gains an electron less that at which it loses one. It is given only at sites where every carrier is on or beside the defect, and the spin on the Ag changes in both steps with no bond between anions made or broken, so its mean needn't be the difference of the mean levels. A carrier counts as spread if under about half of it lies in a sphere of 15 atoms' volume. So small a cell can't hold a shallow, hydrogen-like state. A state with no unpaired electron is spin-restricted. Each method has its own state of each charge, which is the lowest that it found, except that one with a spread carrier has to be 0.7 eV lower to count, and one with a carrier trapped elsewhere 0.5 eV. Charges that weren't tried can be lower, as the film itself can trap further carriers. A bond is any contact within 0.45 Å of the covalent radii's sum that no third atom bridges at over 80°. Formation energies have the Fermi level at the method's own valence edge, and exchange atoms with fcc Ag. They leave out what the glass itself gained, where undoing the defect shows a gain. If the Ag held all the change, its formal valence would be the charge. An atom's spin or share is that in its Voronoi cell.", "charges_tried": ["+3", "+2", "+1", "0", "−1"], "site": "3 of 6", "place_angstrom": [9.74, 10.08, 1.58], "the_host_cells_atoms_by_number_of_bonds_in_r2scan": {"O": {"3": 8, "4": 50, "5": 5}, "Y": {"5": 8, "6": 29, "7": 5}}, "structure_before_relaxing_made_from_the_r2scan_host": {"lattice_angstrom": [[11.461, 0.265, 0.094], [0.265, 11.883, 0.125], [0.094, 0.125, 11.383]], "positions_angstrom": {"O1": [6.71, 1.31, 3.44], "O2": [4.58, 6.41, 10.09], "O3": [4.72, 5.18, 1.33], "O4": [3.62, 2.58, 8.12], "O5": [1.41, 2.02, 0.9], "O6": [9.84, 6.15, 3.15], "O7": [6.94, 0.76, 10.71], "O8": [3.59, 11.79, 5.67], "O9": [6.37, 10.37, 5.08], "O10": [2.15, 11.18, 8.25], "O11": [0.48, 10.54, 5.51], "O12": [2.15, 4.86, 11.24], "O13": [4.15, 1.92, 2.2], "O14": [1.6, 4.61, 2.91], "O15": [4.21, 11.12, 2.87], "O16": [2.88, 2.6, 5.21], "O17": [5.67, 2.54, 5.7], "O18": [8.7, 9.06, 3.64], "O19": [7.42, 6.36, 9.62], "O20": [11.04, 9.71, 8.73], "O21": [11.28, 8.02, 6.42], "O22": [7.31, 3.06, 0.83], "O23": [10.63, 5.05, 0.71], "O24": [3.86, 7.91, 2.62], "O25": [1.41, 9.98, 10.68], "O26": [9.98, 2.4, 0.68], "O27": [8.78, 3.75, 6.61], "O28": [8.49, 0.6, 5.7], "O29": [8.32, 6.71, 6.5], "O30": [1.1, 4.23, 8.65], "O31": [-0.27, 1.74, 9.38], "O32": [0.36, 8.18, 3.08], "O33": [2.91, 9.12, 5.62], "O34": [4.68, 5.31, 4.42], "O35": [1.42, 7.47, 0.61], "O36": [7.16, 11.08, 1.8], "O37": [1.02, 0.93, 3.74], "O38": [6.87, 3.22, 9.31], "O39": [7.2, 8.75, 0.53], "O40": [5.21, 5.1, 7.82], "O41": [10.17, 2.69, 3.69], "O42": [10.24, 11.42, 3.48], "O43": [10.7, 6.84, 9.01], "O44": [4.76, 9.11, 8.6], "O45": [5.89, 11.78, 7.91], "O46": [9.0, 0.25, 9.08], "O47": [8.81, 9.64, 6.3], "O48": [10.35, 11.24, 0.39], "O49": [10.15, 7.96, 0.41], "O50": [6.57, 7.58, 3.22], "O51": [7.8, 4.4, 3.88], "O52": [0.31, 1.78, 6.39], "O53": [4.58, 9.03, 11.45], "O54": [4.51, 3.21, 10.85], "O55": [9.44, 4.22, 9.52], "O56": [1.48, 11.01, 1.97], "O57": [2.05, 7.65, 8.48], "O58": [11.37, 4.82, 5.98], "O59": [4.24, 12.1, 10.81], "O60": [2.87, 5.96, 6.44], "O61": [7.75, 5.72, 1.06], "O62": [5.25, 7.91, 6.1], "O63": [7.92, 9.5, 9.15], "Y64": [11.04, 1.03, 2.0], "Y65": [9.46, 8.31, 7.87], "Y66": [5.46, 9.4, 2.04], "Y67": [8.03, 11.24, 3.84], "Y68": [7.23, 8.31, 5.23], "Y69": [8.01, 11.31, 7.62], "Y70": [7.66, 2.53, 5.04], "Y71": [4.81, 10.2, 6.58], "Y72": [10.77, 3.45, 7.81], "Y73": [10.59, 9.27, 4.7], "Y74": [9.08, 3.98, 2.0], "Y75": [9.42, 5.37, 5.15], "Y76": [1.3, 9.39, 7.14], "Y77": [3.5, 6.97, 0.63], "Y78": [10.61, 0.78, 5.13], "Y79": [6.14, 5.49, 2.93], "Y80": [0.55, 7.94, 10.06], "Y81": [7.42, 4.87, 7.98], "Y82": [0.34, 3.37, 10.84], "Y83": [11.73, 9.68, 1.36], "Y84": [3.05, 3.69, 1.46], "Y85": [4.22, 4.07, 6.13], "Y86": [2.85, 0.4, 1.17], "Y87": [11.43, 11.69, 9.73], "Y88": [4.18, 7.09, 7.9], "Y89": [8.35, 10.78, 11.15], "Y90": [3.31, 4.37, 9.44], "Y91": [0.86, 6.01, 7.26], "Y92": [8.53, 7.68, 1.98], "Y93": [6.23, 4.71, 11.03], "Y94": [2.33, 1.22, 7.0], "Y95": [0.31, 6.13, 2.0], "Y96": [6.3, 8.26, 10.08], "Y97": [3.45, 10.3, 9.93], "Y98": [6.14, 1.29, 1.32], "Y99": [5.28, 1.55, 9.31], "Y100": [0.92, 3.1, 4.39], "Y101": [3.65, 7.23, 4.65], "Y102": [4.55, 1.22, 4.29], "Y103": [9.39, 6.13, 10.63], "Y104": [8.68, 2.21, 10.31], "Y105": [2.3, 10.75, 4.1], "Ag106": [9.74, 10.08, 1.58]}}, "gap_in_hse06_ev": 5.29, "gap_in_r2scan_ev": 4.3, "levels": [{"charges": "+3/+2", "above_valence_edge_in_hse06_ev": 0.94, "below_conduction_edge_in_hse06_ev": 4.35, "above_valence_edge_in_r2scan_ev": 0.3}, {"charges": "+2/+1", "above_valence_edge_in_hse06_ev": 1.22, "below_conduction_edge_in_hse06_ev": 4.07, "above_valence_edge_in_r2scan_ev": 0.66}, {"charges": "+1/0", "above_valence_edge_in_hse06_ev": 4.14, "below_conduction_edge_in_hse06_ev": 1.15, "above_valence_edge_in_r2scan_ev": 3.3}, {"charges": "0/−1", "above_valence_edge_in_hse06_ev": 3.77, "below_conduction_edge_in_hse06_ev": 1.52, "above_valence_edge_in_r2scan_ev": 2.98}, {"charges": "+1/−1", "above_valence_edge_in_hse06_ev": 3.96, "below_conduction_edge_in_hse06_ev": 1.33, "above_valence_edge_in_r2scan_ev": 3.14}], "vertical_levels": [{"from_charge": "+3", "to_charge": "+2", "above_valence_edge_in_hse06_ev": 2.43, "below_conduction_edge_in_hse06_ev": 2.86}, {"from_charge": "+2", "to_charge": "+3", "above_valence_edge_in_hse06_ev": -0.26, "below_conduction_edge_in_hse06_ev": 5.55, "notes_on_hse06": ["Here it lies within the valence band."]}, {"from_charge": "+2", "to_charge": "+1", "above_valence_edge_in_hse06_ev": 2.57, "below_conduction_edge_in_hse06_ev": 2.72}, {"from_charge": "+1", "to_charge": "+2", "above_valence_edge_in_hse06_ev": 0.0, "below_conduction_edge_in_hse06_ev": 5.3, "notes_on_hse06": ["Here it lies within the valence band."]}, {"from_charge": "+1", "to_charge": "0", "above_valence_edge_in_hse06_ev": 5.55, "below_conduction_edge_in_hse06_ev": -0.26, "notes_on_hse06": ["Here it lies within the conduction band."]}, {"from_charge": "0", "to_charge": "+1", "above_valence_edge_in_hse06_ev": 2.63, "below_conduction_edge_in_hse06_ev": 2.66}, {"from_charge": "0", "to_charge": "−1", "above_valence_edge_in_hse06_ev": 4.8, "below_conduction_edge_in_hse06_ev": 0.49}, {"from_charge": "−1", "to_charge": "0", "above_valence_edge_in_hse06_ev": 2.73, "below_conduction_edge_in_hse06_ev": 2.56}], "u_by_charge_in_hse06_ev": {"+2": 0.28, "+1": 2.92, "0": -0.37}, "gained_by_the_glass_itself_in_hse06_ev": 0.12, "gained_by_the_glass_itself_in_r2scan_ev": 0.13, "states_in_hse06": [{"charge": "+3", "unpaired_electrons": 0, "carriers": "on or beside the defect", "lowest_of_the_charges_tried_at_fermi_levels": "below 0.94 eV", "formation_energy_in_r2scan_ev": -1.93, "correction_included_in_hse06_ev": 1.53, "bonds_of_the_added_Ag": "O at 1.96, O at 2.00, O at 2.00, O at 2.09 Å", "other_minima": [{"uncorrected_energy_over_this_in_hse06_ev": 0.11, "unpaired_electrons": 0}, {"uncorrected_energy_over_this_in_hse06_ev": 0.21, "unpaired_electrons": 2}], "unpaired_electrons_tried_in_either_method": [0, 2], "starts": {"HSE06": 3, "r²SCAN": 18}, "largest_force_ev_per_angstrom": 0.009, "relaxed_positions_of_atoms_that_moved_over_0.15_angstrom": {"O1": [6.55, 1.32, 3.49], "O2": [5.15, 6.2, 10.21], "O3": [4.8, 4.83, 1.49], "O4": [3.93, 2.26, 8.26], "O5": [1.61, 1.91, 0.64], "O6": [10.15, 6.82, 3.66], "O7": [7.17, 0.71, 10.63], "O8": [3.64, 11.93, 5.71], "O9": [6.23, 10.23, 4.8], "O11": [0.33, 10.4, 5.31], "O12": [2.64, 4.66, 11.2], "O13": [4.04, 1.55, 2.23], "O14": [1.53, 4.4, 2.84], "O15": [3.75, 10.42, 2.6], "O16": [2.79, 2.71, 5.38], "O17": [5.61, 2.95, 5.55], "O18": [9.32, 9.51, 3.23], "O19": [7.99, 6.84, 9.23], "O20": [11.02, 9.97, 8.82], "O21": [11.27, 7.94, 6.65], "O22": [7.6, 2.84, 1.03], "O23": [10.27, 6.0, 1.01], "O24": [4.1, 7.51, 2.49], "O25": [1.6, 10.17, 10.99], "O26": [10.35, 3.09, 0.41], "O27": [8.56, 3.8, 6.63], "O30": [2.09, 4.38, 8.51], "O31": [0.7, 1.71, 8.98], "O32": [1.27, 8.01, 3.43], "O33": [2.9, 9.32, 5.72], "O34": [4.48, 5.51, 4.47], "O35": [1.54, 7.24, 0.65], "O36": [7.01, 11.05, 1.8], "O37": [0.93, 1.09, 3.68], "O38": [7.98, 4.05, 9.71], "O41": [10.18, 3.08, 3.67], "O42": [9.92, 12.16, 3.05], "O43": [10.82, 7.11, 9.32], "O44": [4.98, 9.04, 8.56], "O45": [6.21, 11.72, 7.71], "O46": [9.46, 1.05, 8.68], "O48": [10.28, 11.99, 0.25], "O49": [10.07, 9.1, 0.57], "O50": [6.95, 7.74, 3.24], "O51": [7.8, 4.63, 3.84], "O52": [0.21, 1.63, 6.24], "O53": [4.38, 8.79, 11.48], "O54": [5.15, 2.79, 10.88], "O55": [10.8, 4.47, 9.12], "O56": [1.25, 11.04, 2.09], "O57": [2.2, 8.1, 8.84], "O58": [11.28, 4.71, 6.19], "O59": [4.36, 11.73, 10.77], "O60": [2.64, 6.27, 6.44], "O63": [8.04, 9.75, 9.25], "Y64": [11.25, 1.48, 1.85], "Y65": [9.41, 8.3, 8.03], "Y66": [5.57, 9.22, 2.03], "Y67": [7.87, 11.3, 3.9], "Y69": [8.31, 11.42, 7.63], "Y70": [7.58, 2.68, 4.94], "Y72": [10.38, 2.93, 7.69], "Y73": [10.85, 8.75, 4.69], "Y74": [9.1, 4.15, 2.01], "Y77": [3.67, 6.51, 0.47], "Y78": [10.56, 0.69, 4.94], "Y79": [6.0, 5.74, 3.06], "Y80": [0.44, 8.3, 10.38], "Y81": [7.34, 5.18, 7.86], "Y82": [0.92, 3.38, 10.32], "Y83": [13.66, 9.34, 1.76], "Y84": [3.05, 3.44, 1.59], "Y85": [3.99, 4.32, 6.13], "Y86": [2.81, 0.15, 1.0], "Y87": [11.72, 11.85, 9.72], "Y89": [8.32, 10.62, 11.23], "Y90": [3.97, 4.1, 9.44], "Y91": [0.72, 5.78, 7.61], "Y92": [8.74, 7.62, 1.86], "Y93": [6.47, 4.55, 11.34], "Y94": [2.22, 1.33, 7.26], "Y95": [0.49, 6.16, 2.25], "Y96": [6.43, 8.18, 10.03], "Y97": [3.43, 9.97, 9.81], "Y99": [5.32, 1.02, 9.35], "Y100": [0.83, 3.14, 4.56], "Y101": [3.33, 7.39, 4.63], "Y102": [4.49, 1.5, 4.45], "Y103": [9.55, 5.7, 10.37], "Y104": [8.85, 2.12, 10.61], "Y105": [2.25, 10.97, 4.26], "Ag106": [10.21, 10.64, 1.84]}}, {"charge": "+2", "unpaired_electrons": 1, "carriers": "on or beside the defect", "lowest_of_the_charges_tried_at_fermi_levels": "above 0.94 eV and below 1.22 eV", "formation_energy_in_r2scan_ev": -1.63, "correction_included_in_hse06_ev": 0.8, "bonds_of_the_added_Ag": "O at 2.12, O at 2.13, O at 2.19, O at 2.28 Å", "atoms_with_most_spin": [{"atom": "Ag106", "spin": 0.39}, {"atom": "O18", "spin": 0.21, "from_the_added_atom_angstrom": 2.2, "bonds": "Ag at 2.19, Y at 2.25, Y at 2.33, Y at 2.36, Y at 2.89 Å"}, {"atom": "O42", "spin": 0.17, "from_the_added_atom_angstrom": 2.1, "bonds": "Ag at 2.12, Y at 2.20, Y at 2.24, Y at 2.31 Å"}, {"atom": "O49", "spin": 0.14, "from_the_added_atom_angstrom": 2.1, "bonds": "Ag at 2.13, Y at 2.29, Y at 2.31, Y at 2.42 Å"}], "unpaired_electrons_tried_in_either_method": [1], "starts": {"HSE06": 1, "r²SCAN": 19}, "largest_force_ev_per_angstrom": 0.014, "relaxed_positions_of_atoms_that_moved_over_0.15_angstrom": {"O1": [6.54, 1.35, 3.46], "O2": [5.16, 6.21, 10.17], "O3": [4.78, 4.82, 1.46], "O4": [3.94, 2.25, 8.23], "O5": [1.58, 1.88, 0.62], "O6": [10.16, 6.79, 3.66], "O7": [7.18, 0.69, 10.6], "O9": [6.22, 10.23, 4.75], "O11": [0.31, 10.38, 5.31], "O12": [2.63, 4.64, 11.16], "O13": [4.02, 1.54, 2.18], "O14": [1.51, 4.38, 2.82], "O15": [3.72, 10.44, 2.59], "O16": [2.78, 2.7, 5.34], "O17": [5.59, 2.96, 5.52], "O18": [9.1, 9.39, 3.39], "O19": [8.0, 6.88, 9.22], "O20": [11.04, 9.97, 8.82], "O21": [11.27, 7.94, 6.66], "O22": [7.59, 2.85, 0.99], "O23": [10.26, 5.94, 1.02], "O24": [4.03, 7.55, 2.46], "O25": [1.63, 10.18, 10.99], "O26": [10.34, 3.08, 0.42], "O27": [8.55, 3.81, 6.63], "O30": [2.09, 4.35, 8.48], "O31": [0.71, 1.71, 8.95], "O32": [1.25, 8.01, 3.43], "O33": [2.9, 9.32, 5.7], "O34": [4.42, 5.5, 4.43], "O35": [1.56, 7.22, 0.62], "O36": [7.01, 11.08, 1.79], "O37": [0.87, 1.07, 3.62], "O38": [7.98, 4.1, 9.69], "O41": [10.1, 3.19, 3.78], "O42": [9.91, 12.15, 3.1], "O43": [10.85, 7.11, 9.32], "O44": [5.01, 9.06, 8.54], "O45": [6.2, 11.71, 7.7], "O46": [9.46, 1.09, 8.59], "O48": [10.25, 12.09, 0.11], "O49": [10.1, 8.95, 0.58], "O50": [6.86, 7.69, 3.21], "O51": [7.75, 4.64, 3.83], "O52": [0.23, 1.63, 6.21], "O53": [4.41, 8.79, 11.46], "O54": [5.15, 2.79, 10.84], "O55": [10.78, 4.47, 9.13], "O56": [1.19, 10.97, 2.07], "O57": [2.23, 8.11, 8.83], "O58": [11.3, 4.71, 6.19], "O59": [4.35, 11.73, 10.76], "O60": [2.65, 6.29, 6.44], "O63": [8.09, 9.79, 9.32], "Y64": [11.16, 1.38, 1.75], "Y65": [9.42, 8.32, 8.05], "Y66": [5.59, 9.23, 2.04], "Y67": [7.89, 11.32, 3.85], "Y69": [8.31, 11.43, 7.66], "Y70": [7.57, 2.68, 4.93], "Y72": [10.39, 2.94, 7.65], "Y73": [10.8, 8.72, 4.71], "Y74": [9.08, 4.14, 2.0], "Y77": [3.67, 6.51, 0.43], "Y78": [10.53, 0.67, 4.94], "Y79": [5.97, 5.7, 3.05], "Y80": [0.43, 8.32, 10.4], "Y81": [7.35, 5.22, 7.84], "Y82": [0.9, 3.37, 10.31], "Y83": [13.69, 9.29, 1.76], "Y84": [3.02, 3.43, 1.56], "Y85": [3.97, 4.31, 6.1], "Y86": [2.78, 0.13, 0.97], "Y87": [11.69, 11.88, 9.7], "Y89": [8.47, 10.65, 11.34], "Y90": [3.97, 4.09, 9.4], "Y91": [0.73, 5.78, 7.6], "Y92": [8.73, 7.61, 1.88], "Y93": [6.47, 4.55, 11.3], "Y94": [2.23, 1.32, 7.23], "Y95": [0.48, 6.15, 2.23], "Y96": [6.47, 8.26, 10.05], "Y97": [3.43, 9.97, 9.78], "Y99": [5.33, 1.01, 9.34], "Y100": [0.81, 3.11, 4.52], "Y101": [3.33, 7.39, 4.63], "Y102": [4.49, 1.5, 4.41], "Y103": [9.54, 5.71, 10.37], "Y104": [8.86, 2.11, 10.57], "Y105": [2.23, 10.96, 4.26], "Ag106": [10.52, 10.41, 2.07]}}, {"charge": "+1", "unpaired_electrons": 0, "carriers": "on or beside the defect", "lowest_of_the_charges_tried_at_fermi_levels": "above 1.22 eV and below 3.96 eV", "formation_energy_in_r2scan_ev": -0.97, "correction_included_in_hse06_ev": 0.3, "bonds_of_the_added_Ag": "O at 2.19, O at 2.25, O at 2.39, Y at 3.09 Å", "unpaired_electrons_tried_in_either_method": [0, 2], "starts": {"HSE06": 2, "r²SCAN": 15}, "largest_force_ev_per_angstrom": 0.025, "relaxed_positions_of_atoms_that_moved_over_0.15_angstrom": {"O1": [6.55, 1.34, 3.47], "O2": [5.15, 6.21, 10.18], "O3": [4.77, 4.81, 1.46], "O4": [3.93, 2.26, 8.24], "O5": [1.6, 1.86, 0.63], "O6": [10.19, 6.73, 3.65], "O7": [7.18, 0.7, 10.61], "O9": [6.21, 10.23, 4.72], "O11": [0.3, 10.37, 5.3], "O12": [2.62, 4.63, 11.19], "O13": [4.04, 1.53, 2.21], "O14": [1.52, 4.36, 2.84], "O15": [3.76, 10.43, 2.62], "O16": [2.78, 2.67, 5.35], "O17": [5.6, 2.95, 5.52], "O18": [8.93, 9.22, 3.63], "O19": [7.97, 6.89, 9.23], "O20": [11.02, 9.95, 8.82], "O21": [11.25, 7.93, 6.65], "O22": [7.59, 2.84, 1.0], "O23": [10.3, 5.86, 1.03], "O24": [4.0, 7.53, 2.46], "O25": [1.59, 10.17, 10.98], "O26": [10.34, 3.01, 0.47], "O27": [8.54, 3.81, 6.66], "O30": [2.06, 4.36, 8.52], "O31": [0.71, 1.72, 8.97], "O32": [1.26, 7.99, 3.43], "O33": [2.9, 9.31, 5.71], "O34": [4.38, 5.46, 4.43], "O35": [1.54, 7.21, 0.61], "O37": [0.84, 1.07, 3.62], "O38": [7.95, 4.11, 9.7], "O41": [10.06, 3.25, 3.9], "O42": [9.89, 12.16, 3.1], "O43": [10.84, 7.09, 9.31], "O44": [4.99, 9.05, 8.55], "O45": [6.16, 11.72, 7.71], "O46": [9.46, 1.1, 8.6], "O47": [8.64, 9.64, 6.48], "O48": [10.24, 12.07, 0.06], "O49": [9.96, 8.84, 0.49], "O50": [6.79, 7.63, 3.2], "O51": [7.75, 4.63, 3.84], "O52": [0.23, 1.6, 6.22], "O53": [4.35, 8.79, 11.47], "O54": [5.14, 2.78, 10.86], "O55": [10.74, 4.43, 9.19], "O56": [1.29, 10.96, 2.1], "O57": [2.21, 8.09, 8.81], "O58": [11.31, 4.7, 6.23], "O59": [4.33, 11.72, 10.74], "O60": [2.65, 6.27, 6.45], "O63": [8.06, 9.79, 9.37], "Y64": [11.14, 1.25, 1.73], "Y65": [9.39, 8.33, 8.06], "Y66": [5.59, 9.22, 2.09], "Y69": [8.28, 11.44, 7.7], "Y70": [7.6, 2.66, 4.94], "Y72": [10.4, 2.94, 7.66], "Y73": [10.79, 8.7, 4.68], "Y77": [3.66, 6.49, 0.44], "Y78": [10.51, 0.66, 4.93], "Y79": [5.96, 5.66, 3.07], "Y80": [0.37, 8.32, 10.43], "Y81": [7.34, 5.23, 7.84], "Y82": [0.88, 3.35, 10.35], "Y83": [13.74, 9.27, 1.75], "Y84": [3.02, 3.41, 1.58], "Y85": [3.97, 4.29, 6.12], "Y86": [2.81, 0.12, 0.99], "Y87": [11.67, 11.87, 9.68], "Y89": [8.48, 10.63, 11.38], "Y90": [3.95, 4.09, 9.42], "Y91": [0.73, 5.8, 7.62], "Y92": [8.7, 7.61, 1.92], "Y93": [6.47, 4.54, 11.32], "Y94": [2.23, 1.3, 7.24], "Y95": [0.49, 6.13, 2.23], "Y96": [6.46, 8.28, 10.07], "Y97": [3.39, 9.95, 9.78], "Y99": [5.31, 1.0, 9.35], "Y100": [0.8, 3.09, 4.53], "Y101": [3.33, 7.38, 4.63], "Y102": [4.52, 1.47, 4.43], "Y103": [9.52, 5.73, 10.39], "Y104": [8.86, 2.11, 10.57], "Y105": [2.22, 10.95, 4.26], "Ag106": [10.75, 10.23, 1.99]}}, {"charge": "0", "unpaired_electrons": 1, "carriers": "on or beside the defect", "formation_energy_in_r2scan_ev": 2.33, "bonds_of_the_added_Ag": "O at 2.42, O at 2.44, Y at 3.14, Y at 3.16 Å", "atoms_with_most_spin": [{"atom": "Ag106", "spin": 0.39}, {"atom": "O49", "spin": 0.12, "from_the_added_atom_angstrom": 2.7, "bonds": "Y at 2.22, Y at 2.24, Y at 2.24 Å"}], "other_minima": [{"uncorrected_energy_over_this_in_hse06_ev": 0.29, "unpaired_electrons": 1}], "unpaired_electrons_tried_in_either_method": [1], "starts": {"HSE06": 3, "r²SCAN": 21}, "largest_force_ev_per_angstrom": 0.005, "relaxed_positions_of_atoms_that_moved_over_0.15_angstrom": {"O1": [6.56, 1.36, 3.48], "O2": [5.09, 6.26, 10.18], "O3": [4.83, 4.86, 1.46], "O4": [3.83, 2.43, 8.2], "O5": [1.56, 1.91, 0.71], "O6": [10.18, 6.61, 3.41], "O7": [7.07, 0.75, 10.61], "O9": [6.12, 10.21, 4.63], "O11": [0.29, 10.35, 5.21], "O12": [2.54, 4.74, 11.3], "O13": [4.03, 1.54, 2.27], "O14": [1.59, 4.4, 2.9], "O15": [3.75, 10.48, 2.56], "O16": [2.78, 2.67, 5.37], "O17": [5.65, 2.97, 5.53], "O18": [8.83, 9.15, 3.77], "O19": [7.9, 6.81, 9.21], "O20": [10.98, 9.89, 8.73], "O22": [7.51, 2.91, 0.96], "O23": [10.82, 5.07, 0.77], "O24": [4.0, 7.59, 2.45], "O25": [1.54, 10.13, 10.88], "O26": [10.2, 2.58, 0.61], "O27": [8.59, 3.81, 6.63], "O30": [1.72, 4.42, 8.73], "O31": [0.63, 1.74, 9.04], "O32": [1.34, 7.91, 3.38], "O33": [2.88, 9.3, 5.66], "O34": [4.41, 5.45, 4.42], "O35": [1.61, 7.24, 0.5], "O36": [6.96, 11.12, 1.81], "O37": [0.82, 1.02, 3.65], "O38": [7.28, 3.67, 9.48], "O40": [5.07, 5.18, 7.79], "O41": [10.05, 3.18, 3.96], "O42": [9.86, 12.09, 3.18], "O43": [10.88, 6.98, 9.08], "O44": [4.99, 9.08, 8.53], "O45": [6.05, 11.81, 7.73], "O46": [9.43, 1.07, 8.56], "O47": [8.38, 9.64, 6.58], "O48": [10.14, 11.8, 0.01], "O49": [10.07, 7.77, 0.25], "O50": [6.73, 7.58, 3.19], "O51": [7.79, 4.59, 3.8], "O52": [0.23, 1.6, 6.25], "O53": [4.35, 8.87, 11.44], "O54": [4.86, 2.86, 11.0], "O55": [10.1, 4.07, 9.58], "O56": [1.31, 10.95, 2.02], "O57": [2.18, 8.06, 8.67], "O58": [11.31, 4.69, 6.24], "O59": [4.25, 11.84, 10.62], "O60": [2.7, 6.21, 6.41], "O61": [7.94, 5.68, 0.96], "O63": [8.02, 9.79, 9.4], "Y64": [11.11, 1.04, 1.78], "Y65": [9.34, 8.28, 7.97], "Y66": [5.56, 9.26, 2.14], "Y69": [8.17, 11.46, 7.74], "Y70": [7.66, 2.64, 4.94], "Y71": [4.87, 10.23, 6.44], "Y72": [10.44, 2.98, 7.72], "Y73": [10.87, 8.69, 4.44], "Y76": [1.16, 9.37, 7.09], "Y77": [3.7, 6.54, 0.47], "Y78": [10.49, 0.66, 4.97], "Y79": [5.99, 5.59, 3.11], "Y80": [0.44, 8.22, 10.26], "Y81": [7.28, 5.11, 7.86], "Y82": [0.59, 3.44, 10.62], "Y83": [13.71, 9.28, 1.69], "Y84": [3.06, 3.44, 1.57], "Y85": [4.01, 4.26, 6.11], "Y86": [2.82, 0.19, 0.95], "Y87": [11.59, 11.85, 9.63], "Y88": [4.12, 7.2, 7.81], "Y89": [8.31, 10.76, 11.35], "Y90": [3.72, 4.19, 9.47], "Y91": [0.8, 5.9, 7.46], "Y93": [6.43, 4.57, 11.25], "Y94": [2.17, 1.31, 7.28], "Y95": [0.5, 6.05, 2.0], "Y97": [3.39, 10.02, 9.73], "Y99": [5.28, 1.24, 9.34], "Y100": [0.81, 3.07, 4.51], "Y101": [3.31, 7.36, 4.57], "Y102": [4.53, 1.46, 4.47], "Y103": [9.57, 6.04, 10.57], "Y104": [8.79, 2.21, 10.46], "Y105": [2.23, 10.97, 4.21], "Ag106": [10.7, 10.06, 1.63]}}, {"charge": "−1", "unpaired_electrons": 0, "carriers": "on or beside the defect", "lowest_of_the_charges_tried_at_fermi_levels": "above 3.96 eV", "formation_energy_in_r2scan_ev": 5.31, "correction_included_in_hse06_ev": -0.13, "bonds_of_the_added_Ag": "Y at 3.00, Y at 3.02, Y at 3.03, Y at 3.03, Y at 3.04, Y at 3.23 Å", "unpaired_electrons_tried_in_either_method": [0], "starts": {"HSE06": 1, "r²SCAN": 15}, "largest_force_ev_per_angstrom": 0.018, "relaxed_positions_of_atoms_that_moved_over_0.15_angstrom": {"O1": [6.56, 1.36, 3.49], "O2": [5.08, 6.26, 10.17], "O3": [4.82, 4.86, 1.46], "O4": [3.84, 2.4, 8.22], "O5": [1.59, 1.91, 0.7], "O6": [10.17, 6.6, 3.39], "O7": [7.09, 0.76, 10.61], "O9": [6.1, 10.22, 4.64], "O11": [0.28, 10.34, 5.18], "O12": [2.55, 4.72, 11.3], "O13": [4.05, 1.54, 2.29], "O14": [1.61, 4.38, 2.91], "O15": [3.75, 10.46, 2.59], "O16": [2.79, 2.66, 5.37], "O17": [5.66, 2.95, 5.56], "O18": [8.81, 9.16, 3.85], "O19": [7.86, 6.84, 9.15], "O20": [10.94, 9.89, 8.71], "O22": [7.54, 2.92, 0.97], "O23": [10.8, 5.16, 0.75], "O24": [4.02, 7.56, 2.44], "O25": [1.48, 10.12, 10.85], "O26": [10.24, 2.63, 0.64], "O27": [8.59, 3.81, 6.62], "O30": [1.75, 4.42, 8.71], "O31": [0.66, 1.72, 9.04], "O32": [1.39, 7.84, 3.4], "O33": [2.87, 9.3, 5.66], "O34": [4.46, 5.45, 4.42], "O35": [1.57, 7.22, 0.49], "O36": [6.97, 11.13, 1.81], "O37": [0.78, 1.01, 3.65], "O38": [7.4, 3.79, 9.51], "O40": [5.05, 5.15, 7.8], "O41": [10.06, 3.27, 3.98], "O42": [9.79, 12.24, 3.19], "O43": [10.87, 6.92, 9.05], "O44": [4.96, 9.08, 8.54], "O45": [6.04, 11.8, 7.72], "O46": [9.43, 1.08, 8.54], "O47": [8.33, 9.63, 6.63], "O48": [10.13, 11.91, -0.03], "O49": [9.78, 7.79, -0.04], "O50": [6.76, 7.61, 3.17], "O51": [7.77, 4.59, 3.8], "O52": [0.24, 1.59, 6.25], "O53": [4.28, 8.87, 11.45], "O54": [4.9, 2.83, 10.99], "O55": [10.17, 4.02, 9.58], "O57": [2.15, 8.04, 8.65], "O58": [11.32, 4.69, 6.24], "O59": [4.22, 11.79, 10.61], "O60": [2.71, 6.2, 6.39], "O61": [7.9, 5.68, 0.97], "O63": [7.98, 9.83, 9.41], "Y64": [11.08, 0.99, 1.74], "Y65": [9.34, 8.28, 7.99], "Y66": [5.55, 9.25, 2.15], "Y69": [8.16, 11.46, 7.75], "Y70": [7.67, 2.64, 4.92], "Y72": [10.43, 2.97, 7.71], "Y73": [10.86, 8.68, 4.39], "Y76": [1.13, 9.35, 7.07], "Y77": [3.67, 6.54, 0.46], "Y78": [10.48, 0.64, 4.98], "Y79": [6.01, 5.63, 3.07], "Y80": [0.32, 8.21, 10.31], "Y81": [7.27, 5.13, 7.81], "Y82": [0.61, 3.45, 10.63], "Y83": [13.66, 9.28, 1.69], "Y84": [3.07, 3.42, 1.58], "Y85": [4.02, 4.27, 6.09], "Y86": [2.85, 0.19, 0.96], "Y87": [11.59, 11.84, 9.62], "Y89": [8.35, 10.75, 11.37], "Y90": [3.73, 4.16, 9.47], "Y91": [0.81, 5.9, 7.45], "Y92": [8.67, 7.73, 1.91], "Y93": [6.43, 4.56, 11.26], "Y94": [2.17, 1.31, 7.29], "Y95": [0.54, 6.03, 2.04], "Y96": [6.44, 8.31, 10.06], "Y97": [3.33, 9.98, 9.73], "Y99": [5.26, 1.17, 9.36], "Y100": [0.8, 3.06, 4.51], "Y101": [3.33, 7.36, 4.57], "Y102": [4.55, 1.45, 4.49], "Y103": [9.5, 5.98, 10.5], "Y104": [8.84, 2.2, 10.49], "Y105": [2.23, 10.98, 4.21], "Ag106": [10.71, 9.95, 1.65]}}]}